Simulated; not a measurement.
{"formula": "LiBr", "space_group": "Fm-3m", "property": "the optical frequencies, with the atoms that move in each", "method": {"name": "lattice dynamics at Γ, starting from the crystal as relaxed in PBE0", "program": "our DFT code", "run_in": "PBE0", "as_run": ["Our DFT code calculated the vibrations at Γ by perturbation theory in PBE0, for the relaxed crystal."], "in_general": "The harmonic frequencies at the zone centre of the primitive cell are calculated in the ground state's own method and magnetic order, for a metal or an insulator. They leave out the longitudinal shift, anharmonicity and the rest of the zone, so they can't show that a crystal is stable. Against 15 or more crystals' measurements, r²SCAN's and HSE06's highest frequency was typically 2 or 3% off, more if soft. Our DFT code gives the force constants, or VASP the forces on displaced atoms, from which our own scripts take them. The scripts impose the crystal's symmetry and the acoustic sum rule, and find the modes."}, "notes": ["Our DFT code calculated the vibrations at Γ by perturbation theory in PBE0, for the relaxed crystal."], "values": {"lowest_optical_vibration_at_Γ_in_cm⁻¹": 146, "highest_vibration_at_Γ_without_the_longitudinal_shift_in_cm⁻¹": 146}, "structure": {"cell": {"a": 5.481}, "sites": [["Li", "4a", 0, 0, 0], ["Br", "4b", 0.5, 0.5, 0.5]], "relaxed_in": "PBE0", "starting_structure": "a measured one from the Crystallography Open Database"}, "notes_on_the_results": {"notes": ["Optical vibrations at Γ in cm⁻¹: 146 (×3). Its kinetic energy is 92% Li. In a polar crystal these are the transverse frequencies.", "Each element's frequency in cm⁻¹, if one of its atoms moved in every primitive cell, all in step, with the other atoms held, as a root mean square over sites and directions: Li 140 and Br 41. That leaves out the forces between an atom and its own copies, the nearest 3.9 Å away, so an atom that moved alone could be far faster. The root mean square of all the frequencies at Γ, with the three acoustic ones as zero, is 103 cm⁻¹."]}, "run_times": {"this_calculation": ["Our DFT code, PBE0 DFPT Γ-point phonons with their ground state (2 atoms, 6×6×6 k-mesh): 14 s on 16 vCPUs (Intel Xeon)."]}}